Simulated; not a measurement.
{"series": "CH3COH* → CH3CO* + H*, on the clean faces of conductors", "what_changes": "the face", "about": "These values are gathered from the members' own records, and the series may have further members that aren't given here. A pair of members is compared in the methods that have both. The methods disagree on it if two put it in opposite orders, each by more than any stated margin, and it's otherwise too close to tell if one is within that margin. Signs are counted likewise. A percentage is null where the mean size is within the margin. Agreement between methods doesn't show that they're right.", "quantities": [{"quantity": "the reaction's energy, in eV", "methods_and_checks": ["Plane-wave PAW DFT. rev-vdW-DF2 made the structures and vibrations, from starts that learned potentials proposed, and r²SCAN+rVV10, optB88-vdW and RPBE are single points on those structures. optB88-vdW is close kin to rev-vdW-DF2, so their agreement shows little, and RPBE has no dispersion, so it binds large fragments too weakly. A star marks what is adsorbed. Each fragment is alone in its cell on a clean face, where a film that grows is crowded and rough. Energies are electronic, with no zero-point energy unless they say so. Against 9 binding energies of H, O and small molecules on Ru, Rh and Ir, derived from measurements, the mean absolute error was 0.33 eV (29% of the mean size) in rev-vdW-DF2, 0.49 (43%) in r²SCAN+rVV10, 0.33 (29%) in optB88-vdW and 0.29 (25%) in RPBE. In rev-vdW-DF2, all of them were too strong. RPBE's error is mostly that of NH₃ and two alkanes, which it binds too weakly or not at all. In rev-vdW-DF2, 7 differences between them of over 0.2 eV (0.61 on average) were 25% off, and 100% had the right sign. So rev-vdW-DF2 missed our pass mark (0.2 eV and 25%, with differences under 50% off and 85% right in sign). Trends between faces are barely tested. No measured case had a halogen, a precursor or a large ligand, or was on Mo or a compound."], "members": [{"member": "Pt(111)", "rev-vdW-DF2": -0.11, "r²SCAN+rVV10": -0.23, "optB88-vdW": -0.08, "RPBE": -0.03}, {"member": "Rh(111)", "rev-vdW-DF2": -0.59, "r²SCAN+rVV10": -0.71, "optB88-vdW": -0.57, "RPBE": -0.47}], "agreement": {"margin": 0.05, "all methods but RPBE": {"on_each_member's_sign": {"agree": 2, "disagree": 0}, "on_each_pair's_order": {"agree": 1, "disagree": 0}}, "all methods": {"on_each_member's_sign": {"agree": 1, "disagree": 0, "too_close_to_tell": 1}, "on_each_pair's_order": {"agree": 1, "disagree": 0}}, "r²SCAN+rVV10 against rev-vdW-DF2": {"on_each_member's_sign": {"agree": 2, "disagree": 0}, "on_each_pair's_order": {"agree": 1, "disagree": 0}, "mean_difference": -0.12, "mean_absolute_difference_as_percent_of_the_mean_size": 34.3, "mean_absolute_difference_in_changes_between_members_as_percent_of_their_mean_size": 0.0}, "optB88-vdW against rev-vdW-DF2": {"on_each_member's_sign": {"agree": 2, "disagree": 0}, "on_each_pair's_order": {"agree": 1, "disagree": 0}, "mean_difference": 0.025, "mean_absolute_difference_as_percent_of_the_mean_size": 7.1, "mean_absolute_difference_in_changes_between_members_as_percent_of_their_mean_size": 2.1}, "RPBE against rev-vdW-DF2": {"on_each_member's_sign": {"agree": 1, "disagree": 0, "too_close_to_tell": 1}, "on_each_pair's_order": {"agree": 1, "disagree": 0}, "mean_difference": 0.1, "mean_absolute_difference_as_percent_of_the_mean_size": 28.6, "mean_absolute_difference_in_changes_between_members_as_percent_of_their_mean_size": 8.3}}}, {"quantity": "the barrier, as the rise from the reactants to the highest of them, the top and the products, in eV", "methods_and_checks": ["Plane-wave PAW DFT. rev-vdW-DF2 made the structures and vibrations, from starts that learned potentials proposed, and r²SCAN+rVV10, optB88-vdW and RPBE are single points on those structures. optB88-vdW is close kin to rev-vdW-DF2, so their agreement shows little, and RPBE has no dispersion, so it binds large fragments too weakly. A star marks what is adsorbed. Each fragment is alone in its cell on a clean face, where a film that grows is crowded and rough. Energies are electronic, with no zero-point energy unless they say so. Against 15 barriers of small molecules on Ru, Rh, Ir and NiAl, derived from measurements (three are those of functionals that match molecular beams, one of them RPBE), the mean absolute error was 0.41 eV (46% of the mean size) in rev-vdW-DF2, 0.50 (55%) in r²SCAN+rVV10, 0.35 (39%) in optB88-vdW and 0.16 (18%) in RPBE. On average rev-vdW-DF2 put the 7 from the gas 0.56 eV (77%) too low, the 5 splittings on the surface 0.29 eV (31%) too low and the 3 recombinations 0.28 eV (22%) too high. In rev-vdW-DF2, 29 differences between them of over 0.2 eV (0.87 on average) were 58% off, and 86% had the right sign. So rev-vdW-DF2 missed our pass mark (0.2 eV and 25%, with differences under 50% off and 85% right in sign). RPBE met it. Trends between faces are barely tested. No measured case had a halogen, a precursor or a large ligand, or was on Mo or a silicide."], "members": [{"member": "Pt(111)", "rev-vdW-DF2": 0.22, "r²SCAN+rVV10": 0.25, "optB88-vdW": 0.21, "RPBE": 0.22}, {"member": "Rh(111)", "rev-vdW-DF2": 0.46, "r²SCAN+rVV10": 0.5, "optB88-vdW": 0.49, "RPBE": 0.53}], "agreement": {"margin": 0.05, "all methods but RPBE": {"on_each_member's_sign": {"agree": 2, "disagree": 0}, "on_each_pair's_order": {"agree": 1, "disagree": 0}}, "all methods": {"on_each_member's_sign": {"agree": 2, "disagree": 0}, "on_each_pair's_order": {"agree": 1, "disagree": 0}}, "r²SCAN+rVV10 against rev-vdW-DF2": {"on_each_member's_sign": {"agree": 2, "disagree": 0}, "on_each_pair's_order": {"agree": 1, "disagree": 0}, "mean_difference": 0.035, "mean_absolute_difference_as_percent_of_the_mean_size": 10.3, "mean_absolute_difference_in_changes_between_members_as_percent_of_their_mean_size": 4.2}, "optB88-vdW against rev-vdW-DF2": {"on_each_member's_sign": {"agree": 2, "disagree": 0}, "on_each_pair's_order": {"agree": 1, "disagree": 0}, "mean_difference": 0.01, "mean_absolute_difference_as_percent_of_the_mean_size": 5.9, "mean_absolute_difference_in_changes_between_members_as_percent_of_their_mean_size": 16.7}, "RPBE against rev-vdW-DF2": {"on_each_member's_sign": {"agree": 2, "disagree": 0}, "on_each_pair's_order": {"agree": 1, "disagree": 0}, "mean_difference": 0.035, "mean_absolute_difference_as_percent_of_the_mean_size": 10.3, "mean_absolute_difference_in_changes_between_members_as_percent_of_their_mean_size": 29.2}}}]}